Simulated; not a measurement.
{"formula": "Ba3WN4", "space_group": "Pmn2_1", "property": "orbital make-up of the electronic states", "method": {"name": "r²SCAN, with Löwdin's projections of the states", "program": "our DFT code", "known_error": "In our tests on 61 crystals, our DFT code and VASP agreed within 0.05 eV on a centre and 1 point on a share nine times in ten, but another choice of orbitals often changes a share by 10 to 60% of itself, and typically moves a centre by 0.1 eV, or by 0.3 for an early metal's d and 0.7 for a metal's p."}, "notes": ["Our DFT code projects the states on free atoms' orbitals, made orthogonal by Löwdin's method, and our own script averages over energy, so counts and shares are approximate.", "A shell's centre is the mean energy of the middle 80% of its filled states, over all its element's atoms, and its marks are the means around their 10% and 90% points. Its count includes its share of the bonds, so a formally empty shell has one too.", "What a shell has below the lowest energy that is counted, as in the 2s bands of N, O and F, is left out, so its count can be short.", "Energies are from the valence-band top, and states are counted down to −12 eV, or −17 for Ba 5p. A shell may have gaps between its marks, so its centre is a mean and needn't be a level. Weight in a distant band can pull a mark far out, and the centre too.", "The shares of the highest filled and the lowest empty state are means over any states that are degenerate with them. Those within 0.3 eV can differ, since a flatter band nearby can outweigh that state.", "The rest of the states lies in shells that aren't named, such as most elements' outer s, or in no orbital, as between the atoms. At the lowest empty state it is so large that the named shells are a poor description. Most metals' empty p shells aren't projected on, so their neighbours' counts and shares take in part of that weight.", "The empty d shell of Ba is projected on for the shares, and not for the counts.", "The d shell of Ba is wide enough to take in part of the neighbours' states, so its weight in the filled states can be too high.", "These states are calculated without spin–orbit coupling, which would split Ba 5p and W 5d.", "The remaining notes are on the crystal's structure and ground state.", "The gap in r²SCAN is typically 20 to 30% too narrow, by our tests."], "structure": {"cell": {"a": 8.183, "b": 7.237, "c": 6.039}, "sites": [["Ba", "2a", 0, 0.1345, 0], ["Ba", "4b", 0.2407, 0.325, 0.4982], ["W", "2a", 0, 0.8176, 0.4702], ["N", "2a", 0, 0.07, 0.5475], ["N", "2a", 0, 0.8111, 0.1608], ["N", "4b", 0.1936, 0.6962, 0.5581]], "relaxed_in": "r²SCAN", "starting_structure": "a calculated one from the Alexandria database"}, "values": {"filled_shells": {"Ba 5p": {"electrons_per_atom": 5.9, "centre_eV": -12.32, "lower_mark_eV": -14.0, "upper_mark_eV": -11.1}, "W 5d": {"electrons_per_atom": 3.8, "centre_eV": -3.24, "lower_mark_eV": -6.6, "upper_mark_eV": -3.0}, "N 2p": {"electrons_per_atom": 4.4, "centre_eV": -1.93, "lower_mark_eV": -3.3, "upper_mark_eV": -0.5}}, "shares_within_0.3_eV_of_the_valence_band_top_percent": {"N 2p": 88, "Ba 5d": 7, "the rest": 5}, "shares_within_0.3_eV_of_the_conduction_band_bottom_percent": {"Ba 5d": 54, "N 2p": 7, "W 5d": 6, "the rest": 33}, "shares_of_the_highest_filled_state_percent": {"N 2p": 90, "Ba 5d": 4, "the rest": 6}, "shares_of_the_lowest_empty_state_percent": {"Ba 5d": 9, "N 2p": 4, "the rest": 87}}, "ground_state": {"method": "r²SCAN", "program": "our DFT code", "energy_above_hull_meV_per_atom": 84, "magnetic_order": "none"}, "notes_on_the_results": {"notes": ["The highest energy at which Ba 5p holds most of the states is −10.93 eV, and the next band begins 7.30 eV above that.", "The remaining notes are on the crystal's structure and ground state.", "The crystal lies 84 meV per atom above another structure of this formula, one from the Materials Project in space group Pbca."]}, "run_times": {"this_property": ["Our DFT code, r²SCAN single point with density of states, 2 runs (16 atoms, 48 k-points, 504-point k-mesh for the density of states): 34 to 74 s each on 16 vCPUs.", "Of these, the runs added for the analysis of the shells (methods run: r²SCAN) used 9.1 vCPU-minutes.", "Of these, the runs added for the analysis of the band edges (methods run: r²SCAN) used 20 vCPU-minutes.", "A calculation may also rest on runs that weren't added for it."]}}